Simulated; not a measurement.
{"formula": "Na3FeF6", "space_group": "P2_1/c", "property": "spontaneous polarisation and its reversal", "method": {"name": "the symmetry of the structure as r²SCAN+U (U = 2.5 eV on Fe) relaxed it, within 0.03 Å", "program": "dft", "known_error": "A shallow polar well can be lost in this method, as that of SbSI, a real ferroelectric, was in our tests."}, "notes": ["The remaining notes are on the crystal's structure and ground state.", "In our tests on five chlorides and bromides, the gap in r²SCAN with a U was up to 1.5 eV too narrow. We have tested no fluoride, whose gap may be several eV too narrow.", "r²SCAN+U can choose the wrong magnetic order, or give one to a crystal that really has none."], "caution": "The crystal's structure or ground state is in some doubt; see the notes after the results.", "structure": {"cell": {"a": 5.453, "b": 5.727, "c": 9.543, "beta": 124.14}, "sites": [["Na", "2a", 0, 0, 0], ["Na", "4e", 0.2237, 0.0622, 0.7437], ["Fe", "2d", 0.5, 0, 0.5], ["F", "4e", 0.1565, 0.1786, 0.4459], ["F", "4e", 0.2562, 0.7193, 0.4252], ["F", "4e", 0.3945, 0.0589, 0.2717]], "relaxed_in": "r²SCAN+U (U = 2.5 eV on Fe)", "starting_structure": "a measured one from the Crystallography Open Database"}, "values": {"spontaneous_polarisation_μC_per_cm2": 0}, "ground_state": {"method": "r²SCAN+U", "program": "dft", "energy_above_hull_meV_per_atom": 0, "magnetic_order": "antiferromagnetic", "kind_of_order_is_decided_in_this_method": false}, "notes_on_the_results": {"notes": ["The polar starting structure relaxes into one that isn't polar, and so has nothing to reverse.", "The remaining notes are on the crystal's structure and ground state.", "The crystal's relaxation began in space group P2_1 with 20 atoms in the primitive cell, and ended within 0.03 Å of the higher symmetry of space group P2_1/c.", "The magnetic order is undecided, since the lowest states are too close to rank with confidence."]}}